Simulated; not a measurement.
{"formula": "FrUBr6", "space_group": "R-3m", "property": "magnetic ground state among collinear orders", "method": {"name": "r²SCAN+U (U = 1 eV on uranium)", "program": "dft", "known_error": "On oxides and halides of Ce and uranium we have tested it on only two measured magnets, which are too few to give its error."}, "notes": ["The moments are spins alone, and a site's is that within a sphere whose radius is about 0.4 of its atom's shortest bond.", "The values with spin–orbit coupling rest on a further run, with no atom moved and the spins started along c. All the others leave it out. A small change in an actinide's spin doesn't show that the coupling matters little.", "Nearly all the compounds of Fr from which the hull is built are copies of like elements' compounds, so a missing competing phase is likelier than usual.", "The moments on uranium are the spins alone, without the orbital moment, which opposes the spin and is usually as large or larger. The real moments on uranium, and their order, may be quite different, or they may vanish.", "In our tests on UO₂, CeO₂ and CeF₃, the gap in r²SCAN+U was about 1 to 3 eV too narrow (against the measured gaps in Chen and Kaltsoyannis, J. Phys. Chem. C 126, 11426, 2022; Lukens et al., Chemical Science, 2023; and Itoh et al., Journal of Luminescence, 2009).", "With spin–orbit coupling a gap in r²SCAN+U is usually too narrow, so it needn't be nearer the real one than the gap without."], "caution": "Some of these results are doubtful; see the notes after them.", "structure": {"cell": {"a": 7.583, "c": 20.729}, "sites": [["Fr", "3a", 0, 0, 0], ["U", "3b", 0, 0, 0.5], ["Br", "18h", 0.1669, 0.8331, 0.4246]], "relaxed_in": "r²SCAN+U (U = 1 eV on uranium)", "starting_structure": "a guess, made by putting other elements into another crystal's structure, with its cell estimated from like compounds, by learned potentials and a fit to DFT's volumes"}, "values": {"magnetic_order": "antiferromagnetic", "kind_of_order_is_decided_in_this_method": true, "net_moment_μB_per_formula_unit": 0.0, "site_moments_μB": {"U": [1.25, -1.25], "Br": [0.05, -0.05]}, "with_spin_orbit": {"sizes_of_spin_moments_μB": {"U": 1.13}}, "without_it_on_the_same_k_points": {"sizes_of_spin_moments_μB": {"U": 1.25}}, "list_of_orders": [{"order": "the ground state's order (spins opposed in 2/3 of the U–U pairs at 7.58 Å and 2/3 at 8.18 Å)", "energy_meV_per_magnetic_atom": -1.7}, {"order": "spins opposed in 2/3 of the U–U pairs at 7.58 Å and 1/3 at 8.18 Å", "energy_meV_per_magnetic_atom": -1.6}, {"order": "spins opposed in none of the U–U pairs at 7.58 Å and all at 8.18 Å", "energy_meV_per_magnetic_atom": -0.3}, {"order": "parallel spins", "energy_meV_per_magnetic_atom": 0}]}, "ground_state": {"method": "r²SCAN+U", "program": "dft", "energy_above_hull_meV_per_atom": 0}, "notes_on_the_results": {"notes": ["By their coarse meshes of k-points, the list's energies can be several meV off.", "Spins are opposed in 2/3 of the U–U pairs at 7.58 Å and in 2/3 at 8.18 Å. The spins form alternating (012) layers, 5.5 Å apart. With its spins parallel, the net moment is 1.00 μB per formula unit, which counts the spin outside the spheres too. The spins lie 7.6 Å or more apart and hardly couple, so they would be paramagnetic at all but the lowest temperatures.", "This is the lowest state found from five collinear starts. The list's distances and energies, per U, are from rougher runs with fewer k-points, on the structure relaxed from parallel spins. With the full k-points, and relaxed only where that promised a gain, this state lies 1.7 meV per U below parallel spins. Relaxing this order promised next to no gain, so its structure is the one to which the parallel start relaxed. The list leaves out the state without moments, which lies at +942.", "The electrons with a U may settle in several states, and this is the lowest that a search found in this cell."]}}